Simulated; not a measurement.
{"formula": "TiCu", "space_group": "P4mm", "property": "electric field gradients and quadrupole couplings", "method": {"name": "r²SCAN", "program": "dft", "known_error": "In our tests on 74 crystals, none a known magnet or with a U, 83 quadrupole couplings lay typically 10% from the measured ones, but small ones can be far off, and in four salts with nearly degenerate d orbitals Fe's Mössbauer splittings were mostly 1.6 to 3 times too large."}, "notes": ["The gradients are for atoms at rest. Vzz is the tensor's principal value of largest size. A coupling is the size of eQVzz/h, for the isotope's tabulated quadrupole moment Q (Stone, IAEA, INDC(NDS)-0833, 2021). A site's number counts its element's sites in the structure's order.", "The gradients are those of the magnetic state, whose order, uneven filling of the orbitals or slight distortion can give a site a gradient or an asymmetry that the structure's symmetry forbids. Where it makes a site's atoms differ, the largest is given. An NQR line leaves out the hyperfine field of that order, which would split it.", "The remaining notes are on the crystal's structure and ground state.", "r²SCAN can give a metal moments that are too large, or that the real one lacks, and can choose the wrong order."], "caution": "Some of these results are doubtful; see the notes after them.", "values": {"sites": {"Ti1": {"Vzz_1e21_V_per_m2": 1.81, "asymmetry": 0.0, "isotope": "49Ti", "quadrupole_coupling_size_MHz": 10.8, "highest_NQR_line_MHz": 2.31}, "Ti2": {"Vzz_1e21_V_per_m2": 0.47, "asymmetry": 0.0, "isotope": "49Ti", "quadrupole_coupling_size_MHz": 2.83, "highest_NQR_line_MHz": 0.606}, "Ti3": {"Vzz_1e21_V_per_m2": 2.37, "asymmetry": 0.0, "isotope": "49Ti", "quadrupole_coupling_size_MHz": 14.1, "highest_NQR_line_MHz": 3.03}, "Cu1": {"Vzz_1e21_V_per_m2": -1.52, "asymmetry": 0.0, "Vzz_axis": "along c (towards a neighbouring Ti)", "isotope": "63Cu", "quadrupole_coupling_size_MHz": 8.07, "highest_NQR_line_MHz": 4.03}, "Cu2": {"Vzz_1e21_V_per_m2": -2.49, "asymmetry": 0.0, "Vzz_axis": "along c", "isotope": "63Cu", "quadrupole_coupling_size_MHz": 13.3, "highest_NQR_line_MHz": 6.63}, "Cu3": {"Vzz_1e21_V_per_m2": 0.85, "asymmetry": 0.0, "Vzz_axis": "along c (towards a neighbouring Ti)", "isotope": "63Cu", "quadrupole_coupling_size_MHz": 4.55, "highest_NQR_line_MHz": 2.27}}}, "structure": {"cell": {"a": 3.061, "c": 9.108}, "sites": [["Ti", "1a", 0, 0, 0], ["Ti", "1a", 0, 0, 0.3452], ["Ti", "1b", 0.5, 0.5, 0.539], ["Cu", "1a", 0, 0, 0.7014], ["Cu", "1b", 0.5, 0.5, 0.17], ["Cu", "1b", 0.5, 0.5, 0.8409]], "relaxed_in": "r²SCAN", "starting_structure": "a calculated one from the Alexandria database"}, "ground_state": {"method": "r²SCAN", "program": "dft", "energy_above_hull_meV_per_atom": 40, "magnetic_order": "antiferromagnetic", "kind_of_order_is_decided_in_this_method": false}, "notes_on_the_results": {"notes": ["By Löwdin's projections, Cu1's d orbitals hold 9.69 electrons, and dxy + dx²−y² − (dxz + dyz)/2 − dz² is +0.03, with z along the axis of Vzz; Cu2's d orbitals hold 9.66 electrons, and dxy + dx²−y² − (dxz + dyz)/2 − dz² is −0.02, with z along the axis of Vzz; Cu3's d orbitals hold 9.69 electrons, and dxy + dx²−y² − (dxz + dyz)/2 − dz² is +0.03, with z along the axis of Vzz. These counts move charge from anions to cations, so they compare only between sites with like neighbours, and to about 0.03 electron. A positive imbalance makes Vzz more positive, but uneven p orbitals, which aren't counted, often outweigh it.", "At Ti1, Ti2 and Ti3, a coarser mesh of k-points may change the gradient by up to a quarter, or by 0.04 × 10²¹ V/m² where it is small.", "The remaining notes are on the crystal's structure and ground state.", "The crystal lies 40 meV per atom above another structure of this formula, a measured one (COD 1524654) in space group P4/nmm.", "The magnetic order is undecided, since the lowest states are too close to rank with confidence."]}, "run_times": {"this_property": ["r²SCAN single point with electric field gradients, 2 runs (12 atoms, spin-polarised): 71 s (512 k-points) and 2.8 min (1,156 k-points) on 16 vCPUs (Intel Xeon).", "r²SCAN single point (12 atoms, 512 k-points, spin-polarised): 77 s on 16 vCPUs (Intel Xeon).", "Together these used 85 vCPU-minutes."]}}